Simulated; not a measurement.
{"formula": "CsCuPuCl6", "space_group": "C2", "property": "orbital make-up of the electronic states", "method": {"name": "r²SCAN+U+rVV10 (U = 3 eV on Cu), with Löwdin's projections of the states", "program": "our DFT code", "known_error": "In our tests on eleven compounds of Cr to Ni, VASP's U, which acts on other orbitals than our DFT code's, gave the d states 1 to 9 points more of the valence edge, in one made the lowest empty state another band's, and moved the d states' centre up by up to 0.4 eV and the anion's p down by up to 0.6 in the five where those were compared, while another choice of orbitals often changes a share by 10 to 60% of itself."}, "notes": ["Our DFT code projects the states on free atoms' orbitals, made orthogonal by Löwdin's method, and our own script averages over energy, so counts and shares are approximate.", "A shell's centre is the mean energy of the middle 80% of its filled states, over all its element's atoms, and its marks are the means around their 10% and 90% points. Its count includes its share of the bonds, so a formally empty shell has one too.", "Energies are from the valence-band top, and states are counted down to −12 eV, or −17 for Cs 5p, Pu 6d and Cl 3p. A shell may have gaps between its marks, so its centre is a mean and needn't be a level. Weight in a distant band can pull a mark far out, and the centre too.", "The U lowers the filled states of the shell that it acts on and raises the empty ones, so these figures depend on its size.", "In reality the 5f states of Pu are much changed by spin–orbit coupling and by correlation, which are left out, so their figures are only a rough guide.", "The shares of the highest filled and the lowest empty state are means over any states that are degenerate with them. Those within 0.3 eV can differ, since a flatter band nearby can outweigh that state.", "The rest of the states lies in shells that aren't named, such as most elements' outer s, or in no orbital, as between the atoms. Most metals' empty p shells aren't projected on, so their neighbours' counts and shares take in part of that weight.", "The empty d shell of Cs isn't projected on, so the other atoms' shares take in part of that weight.", "The d shell of Pu is wide enough to take in part of the neighbours' states, so its weight in the filled states can be too high.", "These states are calculated without spin–orbit coupling, which would split Cs 5p.", "The remaining notes are on the crystal's structure and ground state.", "A partly filled 5f shell has several states in r²SCAN, and a calculation can end in one that is up to 0.1 eV per atom above the lowest, with another gap and another ranking of the magnetic orders.", "r²SCAN puts the filled 5f levels of plutonium too high and the empty ones too low, so the real gap may be much wider than r²SCAN's, as it was by 1.5 to 2 eV in our tests of three dioxides.", "r²SCAN+U+rVV10 can choose the wrong magnetic order, or give one to a crystal that really has none."], "caution": "The crystal's structure or ground state is in some doubt; see the notes after the results.", "values": {"filled_shells": {"Cs 5p": {"electrons_per_atom": 6.0, "centre_eV": -6.91, "lower_mark_eV": -7.0, "upper_mark_eV": -6.6}, "Cu 3d": {"electrons_per_atom": 9.8, "centre_eV": -1.37, "lower_mark_eV": -3.5, "upper_mark_eV": -0.3}, "Pu 6d": {"electrons_per_atom": 2.2, "centre_eV": null, "lower_mark_eV": null, "upper_mark_eV": -1.8}, "Pu 5f": {"electrons_per_atom": 4.9, "centre_eV": -1.46, "lower_mark_eV": -2.6, "upper_mark_eV": -0.5}, "Cl 3p": {"electrons_per_atom": 5.4, "centre_eV": -2.49, "lower_mark_eV": -3.9, "upper_mark_eV": -0.9}}, "shares_within_0.3_eV_of_the_valence_band_top_percent": {"Cu 3d": 51, "Cl 3p": 36, "Pu 5f": 10, "Pu 6d": 1, "the rest": 2}, "shares_within_0.3_eV_of_the_conduction_band_bottom_percent": {"Pu 5f": 88, "Cl 3p": 9, "Cu 3d": 2, "the rest": 1}, "shares_of_the_highest_filled_state_percent": {"Cu 3d": 47, "Cl 3p": 38, "Pu 5f": 12, "Pu 6d": 1, "the rest": 2}, "shares_of_the_lowest_empty_state_percent": {"Pu 5f": 92, "Cl 3p": 5, "Cu 3d": 1, "the rest": 1}, "other_spins_edge_below_the_valence_band_top_eV": 0.08, "other_spins_edge_above_the_conduction_band_bottom_eV": 1.12, "top_and_bottom_have_opposite_spins": false}, "structure": {"cell": {"a": 8.479, "b": 9.606, "c": 6.875, "beta": 106.13}, "sites": [["Cs", "2a", 0, 0, 0], ["Cu", "2b", 0, 0.189, 0.5], ["Pu", "2b", 0, 0.5283, 0.5], ["Cl", "4c", 0.0845, 0.3285, 0.7765], ["Cl", "4c", 0.1152, 0.698, 0.7908], ["Cl", "4c", 0.2016, 0.0171, 0.5396]], "relaxed_in": "r²SCAN+U+rVV10 (U = 3 eV on Cu)", "starting_structure": "a calculated one from the Alexandria database"}, "ground_state": {"method": "r²SCAN+U+rVV10", "program": "our DFT code", "energy_above_hull_meV_per_atom": 33, "magnetic_order": "ferromagnetic", "kind_of_order_is_decided_in_this_method": false}, "notes_on_the_results": {"notes": ["Part of Pu 6d lies far down, among the s bands, which pull its lower mark down to −14.9 eV, and can pull its centre too, which comes out at −5.65 eV, so neither is given as a value.", "The highest energy at which Cs 5p holds most of the states is −6.82 eV, and the next band begins 2.00 eV above that.", "The remaining notes are on the crystal's structure and ground state.", "The crystal's relaxation moved far from the starting structure.", "The crystal's relaxation began in space group P312 with 9 atoms in the primitive cell, and didn't keep that symmetry.", "The ground state's moments on plutonium are the spins alone, without the orbital moments that spin–orbit coupling brings. The real moments on plutonium, and their order, may be quite different, or they may vanish.", "The magnetic order is undecided, since the lowest states are too close to rank with confidence."]}, "run_times": {"this_property": ["Our DFT code, r²SCAN+U+rVV10 single point with density of states (9 atoms, 5×5×5 k-mesh, 9×9×9 k-mesh for the density of states, spin-polarised): 3.7 min on 16 vCPUs (Intel Xeon)."]}}